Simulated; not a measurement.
{"material": "amorphous SiO₂/largely crystalline HfO₂ with an oxide layer of 75% P and 25% La", "family": "dipole layers between amorphous silica and largely crystalline hafnia", "design": {"dopant": "La", "codopant": "P", "share": 75}, "added_cations_1e14_per_cm2": {"La": 1.81, "P": 5.44}, "method": "Learned potentials made this structure. NEP89 quenched the two films, and PET-MAD relaxed them, and then, with every mass set to 25 u, melted the middle of the stack at 5000 K, held it at 3200 K for 4.5 ps, cooled it to 1400 K in 9 ps and then to 100 K, and relaxed it. r²SCAN at 500 eV (PAW, Γ point, dipole correction) then relaxed it for up to 12 steps, towards 0.12 eV/Å. Atoms tagged 0 stayed where the potentials put them, and those tagged 2 moved as one body. The undoped stacks' and crystalline oxides' values were calculated beforehand in the DFT code, with the same PAW files. A threshold shift is the vacuum step of a blank, which is the same stack with a layer of HfO₂, less this stack's. In trials with P alone, no chain of bonds joined the silica to the hafnia in 3 of 16 cells. The shift of such a cell is that of two separate faces with the oxide between them, and not of a bonded gate stack.", "check_against_measurements": "This method missed its check: for six elements, differences between mean shifts were 0.32 V off, where 0.25 was allowed and predicting no change gives 0.44. That supports a large change's direction, and not its size. The other quantities are unchecked. No measured shift was compared for P.", "limits": "There is no silicon channel, gate metal or fixed charge, and the layer was put at the interface by hand. The potentials have no explicit long-range electrostatics. PET-MAD's energies favour large dipoles more than r²SCAN's do, so it probably exaggerates differences between layers. The slab's free faces can set its gap. The melt's height is fixed by an assumed volume for each oxide, which the added thickness mostly repeats.", "note": "This is one small glass. Its step scatters from glass to glass by 0.6 to 1.2 V, depending on the layer, so only the mean of many is a prediction. A state's shares are as the DFT code divides it among the atoms, and another division would give other shares.", "zero_of_the_shifts": "The blank only adds HfO₂ to HfO₂, which should shift nothing, yet its vacuum step lies 0.26 ± 0.05 V from that of the stack with no layer, for an unknown cause. So the zero of these shifts is unsure by about that much, and those from the blank were mostly more negative than the measured ones.", "threshold_shift_of_all_cells_V": {"mean": -0.51, "standard_error": 0.103, "cells": 127, "mean_from_the_stack_with_no_layer": -0.246}, "r2SCAN": {"vacuum_step_hafnia_less_silica_eV": -1.324, "slab_gap_eV": 3.708, "highest_filled_state_shares": {"O": 0.93, "Si": 0.0, "Hf": 0.02, "P": 0.05, "La": 0.0}, "lowest_empty_state_shares": {"O": 0.4, "Si": 0.0, "Hf": 0.58, "P": 0.0, "La": 0.02}, "threshold_shift_V": -0.599, "largest_force_left_eV_per_angstrom": 0.076, "dopants": {"La": {"effective_coordination_number": 5.24, "oxygen_bond_angstrom": 2.443, "share_of_its_oxygens_on_Si": 0.0, "share_of_its_oxygens_on_Hf": 0.58}, "P": {"effective_coordination_number": 3.91, "oxygen_bond_angstrom": 1.54, "share_of_its_oxygens_on_Si": 0.25, "share_of_its_oxygens_on_Hf": 0.46}}, "Si_O_Si_bridges": 45, "oxygens_on_one_Si": 6, "O_O_bonds": 0}, "structure_from_the_learned_potentials": {"cell_angstrom": [10.5, 10.5, 30.0], "elements": "O O O O O Si O Si O O O O Si O Si O Si O Si O O O O Si O Si Si Si O Si O O O Si O Si Si O Si Si O O Si O O Si O Si O O O O O O O Si Si O O O O Si O O O O O O Si O O Si O O O O Hf O Hf Hf Hf Hf O O O O O O O Hf O O O O O O Hf O Hf Hf O O O O O O Hf O O O O Hf O Hf O O O Hf O Hf O O O O Hf O O O O O Hf Hf Hf O O Hf Hf O O Hf O Hf Hf Hf O O O P O O La P O O O O P P O O O O O O La O O O P P", "tags": "11101000101010011001111111101001000111111101001000110011101000000100001011211122222121222121112122121111212211212121222222112212221211111211211211111111111111111111111111", "positions_angstrom": [[3.981, 2.1, 9.892], [2.39, 7.392, 9.342], [4.887, 7.282, 10.102], [7.817, 4.798, 7.886], [10.36, 3.714, 12.053], [1.522, 1.25, 6.135], [5.402, 3.393, 7.629], [4.64, 0.647, 6.266], [6.76, 10.424, 12.72], [2.52, 8.545, 5.315], [3.678, 4.997, 9.617], [1.077, 5.396, 6.616], [4.4, 0.623, 9.32], [9.558, 6.74, 7.847], [8.636, 4.002, 6.73], [9.955, 0.726, 9.379], [1.662, 8.081, 12.076], [3.071, 0.876, 6.021], [10.462, 2.067, 8.488], [2.39, 8.787, 13.396], [8.529, 8.426, 13.363], [7.453, 6.816, 9.363], [4.374, 1.268, 12.32], [9.08, 4.595, 11.64], [0.661, 1.212, 11.637], [9.463, 7.109, 13.375], [5.314, 0.008, 11.958], [1.106, 8.886, 6.032], [6.315, 5.789, 11.615], [4.436, 5.568, 5.634], [0.708, 10.421, 5.572], [0.629, 2.986, 9.674], [4.964, 9.688, 5.633], [10.241, 6.297, 6.428], [1.336, 2.779, 5.53], [7.858, 9.33, 12.202], [3.449, 6.528, 10.185], [9.05, 10.047, 11.426], [3.932, 2.569, 11.469], [10.456, 0.016, 10.801], [0.396, 7.355, 12.734], [9.295, 5.135, 10.12], [2.011, 4.146, 6.162], [1.01, 9.213, 11.028], [1.316, 8.785, 7.659], [4.153, 4.334, 8.114], [2.441, 3.13, 11.724], [5.995, 3.208, 6.105], [0.04, 7.7, 5.65], [4.352, 5.691, 7.255], [8.859, 5.836, 12.634], [2.901, 2.247, 15.26], [7.597, 3.036, 5.999], [9.241, 5.176, 5.76], [3.092, 10.128, 9.345], [0.924, 2.77, 11.258], [6.41, 7.056, 10.548], [9.753, 3.099, 7.471], [6.994, 8.324, 11.311], [5.626, 4.54, 5.24], [3.855, 8.33, 7.554], [4.02, 8.399, 5.924], [4.667, 7.1, 5.188], [5.421, 1.825, 5.501], [1.115, 1.322, 7.68], [5.518, 0.043, 10.346], [2.792, 3.655, 7.515], [5.012, 0.698, 7.85], [2.661, 8.774, 8.576], [3.067, 4.83, 5.12], [2.706, 6.876, 11.634], [8.626, 5.834, 8.816], [9.254, 0.347, 21.09], [6.552, 8.652, 18.814], [2.206, 2.018, 24.879], [2.171, 5.611, 21.233], [2.25, 1.58, 19.648], [7.415, 0.439, 19.194], [7.456, 8.415, 24.452], [2.204, 5.829, 23.357], [0.455, 8.416, 24.454], [0.456, 3.165, 24.454], [7.456, 6.942, 23.064], [9.023, 8.324, 20.529], [0.455, 9.667, 22.87], [2.292, 2.192, 17.684], [0.456, 1.694, 23.064], [5.707, 7.27, 24.878], [0.456, 4.417, 22.871], [9.346, 6.597, 19.351], [9.203, 9.709, 24.825], [2.21, 0.232, 21.252], [7.656, 8.044, 16.02], [4.493, 1.091, 17.001], [9.204, 2.018, 24.878], [9.146, 3.136, 21.304], [3.956, 8.415, 24.455], [7.454, 1.693, 23.064], [3.979, 9.38, 20.805], [5.705, 5.829, 23.356], [8.785, 4.384, 19.024], [2.269, 8.259, 20.706], [4.17, 2.551, 19.786], [4.471, 7.435, 19.467], [2.205, 7.269, 24.88], [9.179, 6.49, 17.3], [5.704, 0.58, 23.354], [9.205, 7.268, 24.879], [6.869, 2.714, 20.11], [2.1, 3.052, 21.047], [3.953, 4.415, 22.873], [0.468, 9.321, 20.678], [7.455, 9.666, 22.868], [2.319, 6.698, 19.264], [3.953, 9.665, 22.871], [3.88, 0.056, 19.241], [2.203, 9.71, 24.828], [2.205, 0.58, 23.355], [0.456, 6.943, 23.065], [9.205, 0.58, 23.353], [5.705, 2.019, 24.879], [5.705, 4.461, 24.83], [8.475, 3.165, 15.842], [9.272, 5.704, 21.208], [7.455, 3.165, 24.454], [3.956, 1.693, 23.065], [0.401, 7.927, 19.057], [3.955, 6.942, 23.068], [7.453, 4.416, 22.871], [2.202, 4.46, 24.831], [7.489, 4.475, 20.742], [9.206, 5.83, 23.355], [7.469, 9.65, 20.715], [5.666, 0.231, 21.159], [0.905, 10.436, 19.047], [1.224, 9.197, 17.435], [3.789, 4.309, 20.732], [9.205, 4.458, 24.828], [0.61, 5.42, 19.111], [0.376, 4.135, 20.792], [5.706, 9.711, 24.827], [5.567, 1.431, 18.969], [8.799, 1.905, 19.734], [3.955, 3.165, 24.455], [7.024, 6.346, 19.497], [7.479, 0.73, 15.889], [0.313, 2.564, 19.391], [9.054, 7.544, 16.188], [3.406, 5.095, 18.989], [9.084, 1.736, 17.644], [5.816, 9.564, 16.077], [5.993, 7.498, 19.663], [10.067, 8.687, 16.396], [4.559, 7.829, 14.532], [7.67, 3.733, 11.841], [5.615, 5.156, 21.232], [6.313, 4.266, 11.222], [3.917, 8.943, 13.76], [6.272, 4.026, 9.786], [4.236, 10.233, 14.493], [6.011, 8.104, 21.115], [2.504, 7.775, 17.559], [9.582, 6.72, 14.953], [2.26, 0.061, 16.456], [10.311, 3.778, 17.302], [6.667, 2.441, 17.507], [4.513, 9.119, 12.297], [5.077, 3.666, 11.966], [7.858, 2.009, 16.627], [3.03, 1.455, 16.49]]}, "structure_after_r2SCAN": {"cell_angstrom": [10.5, 10.5, 30.0], "elements": "O O O O O Si O Si O O O O Si O Si O Si O Si O O O O Si O Si Si Si O Si O O O Si O Si Si O Si Si O O Si O O Si O Si O O O O O O O Si Si O O O O Si O O O O O O Si O O Si O O O O Hf O Hf Hf Hf Hf O O O O O O O Hf O O O O O O Hf O Hf Hf O O O O O O Hf O O O O Hf O Hf O O O Hf O Hf O O O O Hf O O O O O Hf Hf Hf O O Hf Hf O O Hf O Hf Hf Hf O O O P O O La P O O O O P P O O O O O O La O O O P P", "tags": "11101000101010011001111111101001000111111101001000110011101000000100001011211122222121222121112122121111212211212121222222112212221211111211211211111111111111111111111111", "positions_angstrom": [[3.997, 2.093, 9.902], [2.392, 7.393, 9.333], [4.858, 7.268, 10.165], [7.817, 4.798, 7.886], [10.358, 3.706, 12.05], [1.522, 1.25, 6.135], [5.402, 3.393, 7.629], [4.64, 0.647, 6.266], [6.766, 10.461, 12.707], [2.52, 8.545, 5.315], [3.658, 5.0, 9.614], [1.077, 5.396, 6.616], [4.396, 0.612, 9.324], [9.558, 6.74, 7.847], [8.636, 4.002, 6.73], [9.935, 0.731, 9.374], [1.569, 8.07, 12.121], [3.071, 0.876, 6.021], [10.462, 2.067, 8.488], [2.321, 8.882, 13.343], [8.477, 8.431, 13.411], [7.436, 6.804, 9.372], [4.374, 1.269, 12.34], [9.086, 4.609, 11.656], [0.65, 1.192, 11.622], [9.391, 7.104, 13.5], [5.309, 0.002, 11.986], [1.106, 8.886, 6.032], [6.327, 5.789, 11.641], [4.436, 5.568, 5.634], [0.708, 10.421, 5.572], [0.635, 2.981, 9.673], [4.964, 9.688, 5.633], [10.241, 6.297, 6.428], [1.336, 2.779, 5.53], [7.839, 9.332, 12.229], [3.409, 6.522, 10.213], [9.02, 10.049, 11.437], [3.936, 2.562, 11.477], [10.419, 0.001, 10.797], [0.36, 7.378, 12.933], [9.295, 5.157, 10.135], [2.011, 4.146, 6.162], [0.923, 9.16, 11.027], [1.316, 8.785, 7.659], [4.153, 4.334, 8.114], [2.438, 3.106, 11.727], [5.995, 3.208, 6.105], [0.04, 7.7, 5.65], [4.352, 5.691, 7.255], [8.877, 5.83, 12.678], [2.523, 2.013, 15.588], [7.597, 3.036, 5.999], [9.241, 5.176, 5.76], [3.074, 10.134, 9.34], [0.92, 2.752, 11.259], [6.4, 7.054, 10.566], [9.753, 3.099, 7.471], [6.986, 8.321, 11.329], [5.626, 4.54, 5.24], [3.855, 8.33, 7.554], [4.02, 8.399, 5.924], [4.667, 7.1, 5.188], [5.421, 1.825, 5.501], [1.115, 1.322, 7.68], [5.478, -0.0, 10.366], [2.792, 3.655, 7.515], [5.012, 0.698, 7.85], [2.661, 8.774, 8.576], [3.067, 4.83, 5.12], [2.606, 6.867, 11.64], [8.626, 5.834, 8.816], [8.667, 0.211, 21.43], [5.91, 8.53, 19.085], [1.609, 1.874, 25.197], [1.576, 5.467, 21.55], [1.669, 1.442, 19.959], [6.865, 0.288, 19.506], [6.859, 8.271, 24.77], [1.607, 5.685, 23.675], [-0.142, 8.272, 24.772], [-0.141, 3.021, 24.772], [6.859, 6.798, 23.382], [8.41, 8.2, 20.8], [-0.142, 9.523, 23.188], [1.821, 1.922, 17.988], [-0.141, 1.55, 23.382], [5.11, 7.126, 25.196], [-0.141, 4.273, 23.189], [8.732, 6.47, 19.608], [8.606, 9.565, 25.143], [1.607, 0.091, 21.573], [7.27, 7.888, 16.085], [4.025, 0.804, 17.355], [8.608, 1.874, 25.196], [8.572, 3.04, 21.569], [3.359, 8.271, 24.773], [6.858, 1.548, 23.382], [3.37, 9.236, 21.131], [5.108, 5.685, 23.674], [8.14, 4.372, 19.272], [1.666, 8.118, 21.028], [3.609, 2.403, 20.114], [3.862, 7.283, 19.789], [1.608, 7.124, 25.198], [8.753, 6.38, 17.463], [5.108, 0.436, 23.672], [8.608, 7.124, 25.197], [6.33, 2.572, 20.405], [1.522, 2.91, 21.367], [3.356, 4.271, 23.191], [-0.124, 9.18, 20.986], [6.858, 9.522, 23.186], [1.722, 6.544, 19.588], [3.356, 9.521, 23.189], [3.255, -0.094, 19.582], [1.606, 9.566, 25.146], [1.608, 0.436, 23.673], [-0.141, 6.799, 23.383], [8.608, 0.436, 23.671], [5.108, 1.875, 25.197], [5.108, 4.317, 25.148], [7.827, 3.096, 16.164], [8.688, 5.598, 21.493], [6.858, 3.02, 24.772], [3.359, 1.549, 23.383], [-0.188, 7.8, 19.368], [3.358, 6.798, 23.386], [6.856, 4.272, 23.189], [1.605, 4.316, 25.149], [6.905, 4.347, 21.032], [8.609, 5.685, 23.673], [6.882, 9.512, 21.036], [5.074, 0.102, 21.457], [0.314, 10.308, 19.365], [0.704, 9.06, 17.762], [3.211, 4.155, 21.044], [8.608, 4.314, 25.146], [0.005, 5.297, 19.417], [-0.175, 4.019, 21.103], [5.109, 9.566, 25.145], [4.996, 1.261, 19.311], [8.254, 1.747, 20.055], [3.358, 3.02, 24.773], [6.416, 6.241, 19.784], [6.96, 0.63, 16.205], [-0.264, 2.473, 19.672], [8.669, 7.427, 16.33], [2.794, 4.93, 19.311], [8.478, 1.679, 17.964], [5.406, 9.395, 16.352], [5.379, 7.379, 19.956], [9.618, 8.602, 16.628], [4.333, 7.83, 14.619], [7.676, 3.737, 11.835], [5.031, 5.019, 21.54], [6.319, 4.276, 11.226], [3.811, 8.988, 13.821], [6.266, 4.064, 9.786], [4.081, 10.251, 14.607], [5.416, 7.981, 21.407], [1.912, 7.586, 17.876], [9.317, 6.681, 15.09], [1.823, -0.19, 16.717], [9.647, 3.741, 17.578], [6.051, 2.306, 17.828], [4.532, 9.129, 12.414], [5.082, 3.663, 11.959], [7.249, 1.924, 16.953], [2.581, 1.204, 16.806]]}, "run_times": ["melt and quench of 2 cells with the learned potential PET-MAD, 64 runs (170 atoms): 2,454 to 5,757 s each on 4 vCPUs (AMD EPYC, Intel Xeon).", "r²SCAN relaxation, 128 runs (170 atoms): 108 to 1,222 s each on 16 vCPUs (AMD EPYC, Intel Xeon).", "HSE06 single point, 4 runs (170 atoms): 408 to 921 s each on 16 vCPUs (AMD EPYC, Intel Xeon)."]}